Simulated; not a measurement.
{"formula": "K2SiSeS2", "space_group": "C2/m", "property": "Bader charges", "method": {"name": "r²SCAN+rVV10, with Bader's analysis of the density", "program": "our DFT code", "known_error": "In our tests on over 100 crystals, our DFT code's and VASP's mean charges of an element differed by 0.01 e in the median, and by about 0.3 e at most, in perchlorates, where our DFT code's match a calculation with all the electrons."}, "notes": ["A Bader charge is not an oxidation state: in a salt it's usually smaller, and in an alloy it also counts how the atoms share the space.", "Our own script averages the atoms' charges, and gives any maximum of the density on a bond between two like atoms of a non-metal or metalloid to those atoms.", "The remaining notes are on the crystal's structure and ground state.", "The gap in r²SCAN+rVV10 is typically 20 to 30% too narrow, by our tests."], "values": {"mean_charges_e": {"K": 0.83, "Si": 2.58, "Se": -1.35, "S": -1.45}, "mean_basin_volumes_Å3": {"K": 22.1, "Si": 6.6, "Se": 43.8, "S": 36.5}}, "structure": {"cell": {"a": 13.222, "b": 6.685, "c": 9.328, "beta": 125.61}, "sites": [["K", "4i", 0.0875, 0, 0.362], ["K", "4i", 0.32, 0, 0.2], ["Si", "4i", 0.3835, 0, 0.819], ["Se", "4i", 0.1994, 0, 0.7761], ["S", "4g", 0, 0.2578, 0], ["S", "4i", 0.3832, 0, 0.5968]], "relaxed_in": "r²SCAN+rVV10", "starting_structure": "a calculated one, made by putting other elements into a structure from the Materials Project or the Crystallography Open Database and relaxing it with the learned potential PET-OMat"}, "ground_state": {"method": "r²SCAN+rVV10", "program": "our DFT code", "energy_above_hull_meV_per_atom": 3, "magnetic_order": "none"}, "run_times": {"this_property": ["Our DFT code, r²SCAN+rVV10 single point with Bader charges (12 atoms, 120 k-points): 21 s on 16 vCPUs (Intel Xeon)."]}}